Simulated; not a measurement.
{"formula": "SrAlSi", "space_group": "P-6m2", "property": "electron–phonon coupling and superconductivity", "method": {"name": "Harmonic phonons and their coupling to the electrons by linear response in r²SCAN, without spin–orbit coupling, and then the isotropic Eliashberg equations, with an assumed μ* of 0.13, the conventional value (arXiv:cond-mat/9604124), which we take at the phonons' root mean square energy", "program": "dft", "known_error": "In our tests on 39 superconductors it gave 0.3 to 5.5 times the measured transition temperature, and typically 1.3 times, on 20 its λ was typically 1.5 times the value inferred from experiment, and a few metals that hardly superconduct, or don't, got transitions of up to 12 K."}, "notes": ["The mesh of phonons stands for a supercell 13 Å wide. The electrons' smearing of 0.4 eV, with which the phonons were calculated, can hide a weak charge-density wave. For the sums over the Fermi surface, the phonons and their coupling were interpolated onto a much denser mesh.", "Our own script gets the gap at 0 K, which is Δ and not 2Δ, from the isotropic transition by Mitrović's fit, the coherence length from that gap, and the penetration depth from λ and the plasma energy, as means over directions for a crystal without defects."], "values": {"electron_phonon_coupling_lambda": 0.74, "lambda_by_the_element_that_moves": {"Sr": 0.29, "Al": 0.27, "Si": 0.18}, "three_lowest_branches_share_of_lambda_percent": 61, "most_strongly_coupled_share_of_the_zone_that_gives_half_of_lambda_percent": 39, "superconducting_temperature_K": 4.7, "superconducting_temperature_at_other_mu_star_K": {"0.10": 6.2, "0.16": 3.5}, "superconducting_temperature_anisotropic_K": 5.1, "superconducting_temperature_by_mcmillans_formula_K": 5.0, "superconducting_temperature_by_allen_and_dynes_formula_K": 5.2, "superconducting_gap_meV": 0.74, "gap_spread_percent": 62, "london_penetration_depth_nm": 65, "coherence_length_nm": 100, "sommerfeld_coefficient_with_phonon_enhancement_mJ_per_K2_per_mol_of_formula_units": 4.8, "states_of_both_spins_at_fermi_level_per_eV_per_atom": 0.39, "plasma_energy_eV": 4.0, "root_mean_square_fermi_speed_1e6_m_per_s": 0.63, "coupling_weighted_logarithmic_mean_phonon_energy_meV": 14, "coupling_weighted_root_mean_square_phonon_energy_meV": 18, "lambda_times_mean_square_phonon_energy_meV2": 240, "phonon_energy_below_which_half_of_lambda_lies_meV": 13, "highest_phonon_energy_meV": 54}, "measured": ["Measured on SrAlSi (phase not stated): Sommerfeld coefficient 1.8 mJ/(K²·mol of atoms).", "Measured on SrAlSi (phase not stated): superconducting temperature 5.1 K."], "structure": {"cell": {"a": 4.257, "c": 4.763}, "sites": [["Sr", "1a", 0, 0, 0], ["Al", "1d", "1/3", "2/3", 0.5], ["Si", "1f", "2/3", "1/3", 0.5]], "relaxed_in": "r²SCAN", "starting_structure": "a calculated one from the Materials Project"}, "ground_state": {"method": "r²SCAN", "program": "dft", "energy_above_hull_meV_per_atom": 0, "magnetic_order": "none"}, "notes_on_the_results": {"notes": ["The anisotropic transition temperature is from equations that let the gap vary over the Fermi surface, and follow the density of states away from the Fermi level. At a quarter of that temperature, the middle 90% of the states at the Fermi level have gaps of 0.61 to 1.09 meV, a spread of 62% of their mean.", "With an eighth of the points on the mesh for the Fermi surface, λ comes out within 1%, and the transition 0.1 K higher. The full mesh's density of states is within 3% of the converged one. The phonons' own mesh wasn't refined. The phonons were calculated directly at none of the wavevectors that would double the primitive cell, so an instability there could be missed."]}, "run_times": {"this_property": ["r²SCAN single point (3 atoms, 135 k-points): 5 s on 4 vCPUs (AMD EPYC).", "r²SCAN relaxation (3 atoms, 648 k-points, 4 steps): 8 s on 4 vCPUs (AMD EPYC).", "r²SCAN relaxation (3 atoms, 3,584 k-points, 4 steps): 9 s on 16 vCPUs (AMD EPYC).", "r²SCAN DFPT electron–phonon coupling with its ground state, Boltzmann resistivity and Eliashberg equations (3 atoms, 9×9×9 k-mesh, 3×3×3 q-mesh, 24×24×24 fine k- and q-mesh): 8.4 min on 16 vCPUs (AMD EPYC).", "Together these used 2.3 vCPU-hours."]}}